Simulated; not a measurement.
{"formula": "Au", "space_group": "Fm-3m", "property": "a first look at the mean thermal expansion and, from orthorhombic up, each axis's", "method": {"name": "quasi-harmonic phonons in a learned potential, starting from the crystal as relaxed in r²SCAN", "program": "the learned potential PET-MAD", "settings": {"potential": "PET-MAD"}, "run_in": "PET-MAD", "by_quantity": ["bulk modulus: PET-MAD, Reuss's bound at 300 K, on a structure that the potential relaxed and DFT didn't", "Grüneisen parameter, linear thermal expansion: PET-MAD, quasi-harmonic to first order, on a structure that the potential relaxed and DFT didn't, at 300 K", "heat capacity: PET-MAD, quasi-harmonic to first order, at constant pressure, on a structure that the potential relaxed and DFT didn't, at 300 K", "mean linear thermal expansion: PET-MAD, quasi-harmonic to first order, on a structure that the potential relaxed and DFT didn't"], "in_general": "The potential, not DFT, relaxes the crystal, whose phonons are calculated with it pulled and pushed. Grüneisen's relation gives the expansion, at the volume of 0 K. A potential's phonons can change erratically with strain. Which axis expands most is often wrong. The potential gives the forces and stresses. Our own scripts relax the crystal and take its compliance and force constants by finite differences, phonopy interpolates those, and the scripts sum over the modes.", "caveats": ["This first-order formula was chosen here over the full quasi-harmonic one because it matched measured expansions better, and this crystal may have been among those compared."]}, "values": {"mean_linear_thermal_expansion_at_300_K_by_a_learned_potential_in_10⁻⁶/K": 15.5, "mean_linear_thermal_expansion_from_300_to_1000_K_by_a_learned_potential_in_10⁻⁶/K": 15.7, "mean_Grüneisen_parameter_at_300_K_by_a_learned_potential": 2.42, "thermal_pressure_coefficient_at_300_K_by_a_learned_potential_in_MPa/K": 5.53, "Reuss_bulk_modulus_at_300_K_by_a_learned_potential_in_GPa": "114.4 (and 119.6 at 0 K without vibrations)", "heat_capacity_at_constant_pressure_at_300_K_by_a_learned_potential_in_J/(K·mol_of_atoms)": 25.4, "thermal_expansion_along_a_at_300_K_by_a_learned_potential_in_10⁻⁶/K": 15.5, "thermal_expansion_along_b_at_300_K_by_a_learned_potential_in_10⁻⁶/K": 15.5, "thermal_expansion_along_c_at_300_K_by_a_learned_potential_in_10⁻⁶/K": 15.5}, "structure": {"cell": {"a": 4.124}, "sites": [["Au", "4a", 0, 0, 0]], "relaxed_in": "r²SCAN", "starting_structure": "a measured one from the Crystallography Open Database"}, "notes_on_the_results": {"notes": ["Thermal expansion, quasi-harmonic to first order, in the learned potential PET-MAD, which learned r²SCAN. The potential itself relaxed the crystal, to 17.82 Å³ per atom, and every value here is for that structure, which DFT didn't relax. The phonons are on a dense mesh, with the crystal pulled and pushed a little. It leaves out electrons, spins, defects, melting and other changes of phase, and any anharmonicity beyond the modes' shift with strain.", "At 300 K the mean linear coefficient is 15.5 × 10⁻⁶/K. The mean coefficient is 13.9 at 100 K, 15.3 at 200 K, 15.6 at 400 K, 15.7 at 500 K, 15.7 at 700 K and 15.7 at 1000 K, and averages 15.7 from 300 to 1000 K. The modes and the stiffness are kept as at 0 K, so a real crystal's coefficient usually rises further when hot.", "At 300 K the coefficient is the mean Grüneisen parameter, 2.42, times the heat capacity, 2.29 J/(K cm³), over three times the bulk modulus, 118.6 GPa by Reuss's bound, all at the volume that zero-point motion gives at 0 K. The first two multiply to the thermal pressure coefficient, by which the pressure rises at fixed volume: 5.53 MPa/K.", "The lowest third of the modes, at 51 cm⁻¹ on average, have a Grüneisen parameter of 2.00, and add 4.3 × 10⁻⁶/K to the mean coefficient. For the middle third (75 cm⁻¹) those are 2.67 and 5.7, and for the highest (114 cm⁻¹) 2.59 and 5.5.", "Zero-point motion changes the static crystal's volume by +0.28%, and warming to 300 K by a further +1.17%. That takes the bulk modulus from the static crystal's 119.6 GPa to 114.4. The heat capacity at 300 K is 24.6 J/(K·mol of atoms) at constant volume, and 25.4 at constant pressure."]}, "run_times": {"this_calculation": ["The learned potential PET-MAD, relaxation (1 atom): 10 s on 4 vCPUs (AMD EPYC).", "The learned potential PET-MAD, relaxation, and quasi-harmonic phonons in supercells (1-atom unit cell): 29 s on 4 vCPUs (AMD EPYC).", "Together these used 2.6 vCPU-minutes."]}}